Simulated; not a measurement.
{"formula": "K2Ir(IO3)6", "space_group": "R-3", "property": "relaxed structure and formation energy", "method": {"name": "r²SCAN", "program": "The DFT code, and the DFT code for spin–orbit coupling, in r²SCAN's locally collinear form", "known_error": "On oxides and halides in our tests, it missed measured formation enthalpies by 0.07 eV per atom and volumes by 1% on average. Its competing phases and elements may have used any of our builds. Put on one zero, their energies agreed within 0.13 meV per atom in nine of ten, but about one magnetic run in fifty ended in another state."}, "notes": ["A learned potential took the relaxation's first steps, and DFT finished it. No distortion of lower symmetry was looked for, except any that an order of spins or orbitals brings, so the crystal may be unstable against one.", "The values with spin–orbit coupling rest on a further run, with no atom moved and the spins started along c. All the others leave it out.", "The hull is built from a list of measured and predicted phases of these elements, in the same method. Most of those were relaxed by a learned potential and then loosely by DFT, which in a few left the potential's cell as it was.", "In our tests the cohesive energies of 22 transition metals missed by 0.4 eV per atom on average, and a compound carries its elements' errors in proportion.", "A label such as O1 counts that element's sites, in the structure's order.", "The formation energy is relative to bcc K, fcc Ir, solid I₂ and O₂ molecules.", "Our list of phases has no other structure of this formula, so none was compared.", "Its gap is called direct or indirect in the zone of the magnetic cell, which is twice as large as the crystal's primitive cell and folds its bands.", "The magnetic orders were compared without spin–orbit coupling, which is strong on Ir, and can change which is lowest.", "r²SCAN can choose the wrong magnetic order, or give one to a crystal that really has none."], "caution": "Some of these results are doubtful; see the notes after them.", "values": {"formation_energy_eV_per_atom": -0.607, "energy_above_hull_meV_per_atom": 0, "cohesive_energy_eV_per_atom": 3.11, "band_gap_eV": 0.59, "gap_is_direct": true, "least_direct_gap_eV": 0.59, "density_g_per_cm3": 5.27, "volume_Å3_per_atom": 15.39, "magnetic_order": "antiferromagnetic", "kind_of_order_is_decided_in_this_method": true, "net_moment_μB_per_formula_unit": 0.0, "formation_energy_with_spin_orbit_eV_per_atom": -0.601, "band_gap_with_spin_orbit_eV": 0.62, "dimensions_of_bonding": 3, "is_polar": false, "nearest_neighbours_Å": {"I–O": 1.8, "Ir–O": 1.99, "K–O": 2.76}, "neighbours": {"K": "9 O (3 at 2.76, 3 at 2.96 and 3 at 2.99 Å)", "Ir": "6 O at 1.99 Å [IrO₆ octahedron]", "I": "4 O (3 at 1.80 to 1.92 and 1 at 2.48 Å) [IO₃ trigonal pyramid]", "O1": "1 I at 1.81 Å and 1 K at 2.76 Å", "O2": "2 I at 1.80 and 2.48 Å (126° apart) and 1 K at 2.96 Å", "O3": "1 I at 1.92 Å, 1 Ir at 1.99 Å (I–O–Ir 127°) and 1 K at 2.99 Å"}, "shortest_distances_of_other_pairs_Å": {"K–Ir": 3.7, "K–K": 3.97}, "lowest_mixture_of_other_formulas": [{"formula": "KI3O8", "space_group": "Pnc2", "share_of_atoms": 0.889, "formation_energy_eV_per_atom": -0.562, "structure_is_by_analogy": true}, {"formula": "IrO2", "space_group": "P4_2/mnm", "share_of_atoms": 0.111, "formation_energy_eV_per_atom": -0.949, "structure_is_from": "the Materials Project"}], "energy_above_that_mixture_meV_per_atom": -3}, "structure": {"cell": {"a": 11.248, "c": 11.377}, "sites": [["K", "6c", 0, 0, 0.3255], ["Ir", "3a", 0, 0, 0], ["I", "18f", 0.0177, 0.4093, 0.7748], ["O", "18f", 0.0556, 0.5728, 0.3608], ["O", "18f", 0.0677, 0.5404, 0.1187], ["O", "18f", 0.0912, 0.164, 0.1039]], "relaxed_in": "r²SCAN", "before_relaxation": {"source": "a guess, made by putting other elements into another crystal's structure, and relaxing or resizing it with learned potentials", "space_group": "R-3", "cell": {"a": 11.254, "c": 11.414}, "sites": [["K", "6c", 0, 0, 0.3248], ["Ir", "3a", 0, 0, 0], ["I", "18f", 0.0163, 0.4023, 0.7762], ["O", "18f", 0.0513, 0.5735, 0.3618], ["O", "18f", 0.0691, 0.5456, 0.1169], ["O", "18f", 0.0758, 0.1598, 0.1097]]}}, "notes_on_the_results": {"notes": ["Through its 6 O, Ir shares corners with 6 I. Through its 4 O, I shares corners with 1 Ir and 2 I (I–O–I 126°). That count leaves out K.", "The spins lie 7.5 Å or more apart and hardly couple, so they would be paramagnetic at all but the lowest temperatures.", "Spin–orbit coupling changes the gap by at most a third, and on average narrows the direct gaps by under a third of the least one, so the bands are taken not to be inverted by it.", "Without a U, the gap in r²SCAN of a compound with moments on an open d shell can be several times too narrow.", "Spin–orbit coupling takes its largest spin moment from 0.48 to 0.18 μB.", "The two runs' gaps are 0.62 eV with the coupling and 0.61 eV without it. The gap with the coupling is given as it stands, so its difference from the ground state's own gap includes the change of PAW data.", "With spin–orbit coupling, Ir's spin density can point many ways within each atom, and r²SCAN has no unique form for that. The run with it takes the locally collinear form, which follows the spin's direction at each point. The gap and Ir's spin can depend strongly on that choice, and on the code. The projected form, which is the DFT code's default and takes only the spin along one axis, tends to give narrower gaps, and the multicollinear form wider ones. None is known to be the most accurate. We haven't tested this form's energies or densities of states against another code."]}, "run_times": {"relaxation_and_ground_state": ["The learned potential PET-MAD, first guess at the structure, which DFT may not use (27 atoms): 9 s on 4 vCPUs (AMD EPYC).", "r²SCAN single point, 2 runs (27 atoms): 15 s (54 k-points, light settings) and 24 s (3×3×3 k-mesh, spin-polarised) on 4 vCPUs (Intel Xeon).", "r²SCAN single point, 10 runs (spin-polarised): from 8 s (27 atoms, 4×4×4 k-mesh, light settings) to 33 s (27 atoms, 128 k-points) on 16 vCPUs (Intel Xeon), summing to 3.6 min.", "r²SCAN relaxation (27 atoms, 54 k-points, spin-polarised, 9 steps): 44 s on 16 vCPUs (Intel Xeon).", "r²SCAN single point with band energies, 2 runs (54 atoms, 4×4×4 k-mesh, spin-polarised): 76 s (bands at 27 k-points) and 90 s (bands at 46 k-points) on 16 vCPUs (Intel Xeon).", "r²SCAN single point with band energies (54 atoms, 3×3×3 k-mesh, bands at 9 k-points, spin-polarised): 54 s on 16 vCPUs (Intel Xeon).", "r²SCAN+SOC single point with band energies (54 atoms, 3×3×3 k-mesh, bands at 9 k-points, with a search for the band edges over many further k-points): 6.1 min on 16 vCPUs (Intel Xeon).", "Together these used 3.8 vCPU-hours."]}}